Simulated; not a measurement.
{"formula": "Sr3In11", "space_group": "Immm", "property": "surface energy and work function", "of": {"face": "(0 1 1)", "termination": "half a plane of In, with In at 0.68 Å and Sr at 1.66 Å beneath it as cut"}, "method": {"name": "r²SCAN on a slab", "program": "dft", "known_error": "In our r²SCAN tests, work functions were 0.2 eV too low on average and up to 0.7 (37 faces of 16 crystals), and five elements' mean surface energies within 21% of measurement; compounds' are untested."}, "notes": ["The surface stress is rough: in our test on one face of a metal, it went from 0.8 to 1.9 N/m with the mesh and the thickness.", "The cut leaves half of one plane on each side, and a face that ends in a whole plane can have very different values.", "The cut breaks 17.9 Sr–In (3.51 to 3.62 Å) and 13.4 In–In (2.99 to 3.34 Å) bonds per nm², for the two new faces together.", "The slab is bare and stoichiometric. A learned potential (PET-OMat) chose its cut and starting positions, from which r²SCAN relaxed it. A reconstruction may have been missed, and no other thickness was tried."], "values": {"surface_energy_J_per_m2": 0.54, "work_function_eV": 3.81, "tensile_surface_stress_averaged_over_directions_N_per_m": 1.0, "outer_atoms_move_out_from_slab_middle_A": {"In": -0.21}}, "structure": {"cell": {"a": 4.894, "b": 11.352, "c": 14.349}, "sites": [["Sr", "2a", 0, 0, 0], ["Sr", "4i", 0, 0, 0.3138], ["In", "2d", 0.5, 0, 0.5], ["In", "4h", 0, 0.2, 0.5], ["In", "8l", 0, 0.2755, 0.1476], ["In", "8l", 0, 0.374, 0.341]], "relaxed_in": "r²SCAN", "starting_structure": "a calculated one from the Materials Project", "slab": {"atoms": 56, "thickness_A": 17.8, "surface_cell": {"a": 4.89, "b": 18.3, "gamma": 90.0}}}, "ground_state": {"method": "r²SCAN", "program": "dft", "energy_above_hull_meV_per_atom": 7, "magnetic_order": "none"}, "notes_on_the_results": {"notes": ["Another cut of this face gives 0.53 J/m², as the mean of its two sides.", "Another cut of this face gives 0.55 J/m², as the mean of its two sides."]}, "run_times": {"this_property": ["The learned potential PET-OMat, first guess at the structure, which DFT may not use (14 atoms): 8 s on 4 vCPUs (Intel Xeon).", "The learned potential PET-OMat, screening and relaxations of candidate slabs, 3 runs (at most 112 atoms): from 47 s (1 face) to 6.8 min (14 faces) on 16 vCPUs (AMD EPYC), summing to 8.7 min.", "r²SCAN relaxation in a fixed cell, 5 runs (cell with vacuum): from 85 s (28 atoms, 32 k-points, 5 steps) to 2.8 min (28 atoms, 32 k-points, 6 steps) on 16 vCPUs (AMD EPYC), summing to 11 min.", "r²SCAN single point, 9 runs: from 51 s (14 atoms, 576 k-points) to 2.3 min (28 atoms, 288 k-points) on 16 vCPUs (AMD EPYC), summing to 16 min.", "Together these used 9.7 vCPU-hours.", "These runs were for 5 cuts of its faces together."]}}